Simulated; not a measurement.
{"formula": "Li2SrNbF8", "space_group": "I-4", "property": "refractive index and optical absorption", "method": {"name": "r²SCAN by independent particles, moved to HSE06's gap, without excitons, local fields, phonons or spin–orbit coupling", "program": "dft", "known_error": "We have no test on magnets, and in our tests on 54 other crystals with direct gaps over 1.2 eV, it missed the refractive index measured below the gap by 3% on average."}, "notes": ["In a magnet one shift for all transitions is crude, and those within an ion's own shell, which colour many such crystals, are missing.", "The onsets share the error of HSE06's gap. In our one test on a magnet of a 4d or 5d metal HSE06's gap was about 2 eV wider than the measured one, and in 44 magnetic insulators of 3d metals it missed by 0.7 eV on average.", "Coordinates of k are in the reciprocal axes of the conventional cell.", "The remaining notes are on the crystal's structure and ground state.", "r²SCAN can choose the wrong magnetic order, or give one to a crystal that really has none."], "caution": "Some of these results are doubtful; see the notes after them.", "structure": {"cell": {"a": 5.17, "c": 10.755}, "sites": [["Li", "2a", 0, 0, 0], ["Li", "2c", 0, 0.5, 0.25], ["Sr", "2b", 0, 0, 0.5], ["Nb", "2d", 0, 0.5, 0.75], ["F", "8g", 0.1261, 0.2906, 0.9064], ["F", "8g", 0.1864, 0.785, 0.3161]], "relaxed_in": "r²SCAN", "starting_structure": "a calculated one from the Open Quantum Materials Database"}, "values": {"refractive_index_at_long_wavelengths": 1.52, "electronic_permittivity": 2.31, "refractive_index_at_589_nm": 1.53, "refractive_index_at_589_nm_by_polarisation": {"across c": 1.52, "along c": 1.54}, "birefringence_at_long_wavelengths": 0.018, "birefringence_at_589_nm": 0.019, "abbe_number": 75, "onset_of_direct_absorption_at_1_per_μm_eV": 4.18, "onset_above_band_gap_eV": 0.93, "onset_of_direct_absorption_at_10_per_μm_eV": 8.95, "direct_absorption_at_589_nm_per_μm": 0, "efficiency_of_an_ideal_solar_cell_0.5_μm_thick_by_direct_absorption_percent": 0.3}, "ground_state": {"method": "r²SCAN", "program": "dft", "energy_above_hull_meV_per_atom": 6, "magnetic_order": "ferromagnetic", "kind_of_order_is_decided_in_this_method": false}, "notes_on_the_results": {"notes": ["Every transition is moved up by 1.58 eV, which makes the least direct gap 3.29 eV, as in HSE06. The band gap in HSE06 is 3.26 eV, and without phonons nothing is absorbed between the two.", "The transition across r²SCAN's least direct gap, at the zone-boundary point k = (0.5, 0.5, 0), is forbidden or nearly so: its Kane energy 2|p|²/m is under 0.01 eV. No transition at that point up to 3.0 eV higher has a mean Kane energy of 1 eV.", "Direct absorption that is under 1 per μm, but can still matter in a thick piece, begins at the least direct gap of 3.29 eV.", "Some polarisation reaches 1 per μm at 3.43 eV, but from 4.28 to 8.07 eV none does, and only at 8.22 eV do they all. By axis, it is first reached at 8.22 eV across c and 3.43 eV along c. In between, the strongest absorption falls back to 0.00 per μm, at 3.63 eV.", "Up to 10 eV, the mean ε₂, smoothed by 0.1 eV, has a peak of 1.8 at 9.5 eV.", "A weaker band lies below the main absorption, and the onset at 1 per μm may be either's.", "The remaining notes are on the crystal's structure and ground state.", "The magnetic order is undecided, since the lowest states are too close to rank with confidence.", "The gap depends on the order: in r²SCAN and on the same k-points, another state, with opposed spins and no net moment, has a gap that is 0.09 eV wider.", "Without a U, the gap in r²SCAN of a compound with moments on an open d shell can be several times too narrow."]}, "run_times": {"this_property": ["HSE06 single point (12 atoms, 4×4×4 k-mesh, spin-polarised): 25 s on 16 vCPUs (Intel Xeon).", "r²SCAN single point with independent-particle optics (12 atoms, 256 k-points, 87 bands, k·p interpolation between the k-points, spin-polarised): 1.8 min on 4 vCPUs (Intel Xeon).", "r²SCAN single point with independent-particle optics (12 atoms, 256 k-points, 1 k-point for the optics, 27 empty bands, spin-polarised): 76 s on 4 vCPUs (Intel Xeon).", "Together these used 19 vCPU-minutes."]}}